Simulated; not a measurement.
{"formula": "Cs8Ga5H15", "space_group": "Fd-3", "property": "surface energy and band edges", "of": {"face": "(1 0 0)", "terminations": ["2 H (out of CsH2), with Cs2H2 at 0.89 Å, Ga2H2 at 1.64 Å, Cs (out of CsH2) at 1.76 Å and 2 H at 1.88 Å beneath it as cut", "2 H (out of CsH2), with Ga2H2 at 1.64 Å, Cs (out of CsH2) at 1.76 Å and 2 H at 1.88 Å beneath it as cut"]}, "method": {"name": "r²SCAN on a slab", "program": "dft"}, "notes": ["The cut isn't flat, but goes round some atoms.", "The cut breaks 26.8 Cs–H (3.03 to 3.78 Å) bonds per nm², for the two new faces together.", "The slab's two sides differ, so its energy and stress are their means, and any pair of numbers is in the order of the terminations.", "The slab is bare and stoichiometric. A learned potential (PET-OMat) chose its cut and starting positions, from which r²SCAN relaxed it, with its middle held.", "The remaining notes are on the crystal's structure and ground state.", "The gap in r²SCAN is typically 20 to 30% too narrow, by our tests."], "caution": "Some of these results are doubtful; see the notes after them.", "structure": {"origin_choice": 2, "cell": {"a": 17.268}, "sites": [["Cs", "16c", 0, 0, 0], ["Cs", "48f", 0.4496, 0.125, 0.125], ["Ga", "8a", 0.125, 0.125, 0.125], ["Ga", "32e", 0.2082, 0.2082, 0.2082], ["H", "8b", 0.625, 0.625, 0.625], ["H", "16d", 0.5, 0.5, 0.5], ["H", "96g", 0.0451, 0.0572, 0.3015]], "relaxed_in": "r²SCAN", "starting_structure": "a measured one, of the deuterated compound, from the Crystallography Open Database", "slab": {"atoms": 168, "thickness_A": 25.9, "surface_cell": {"a": 12.21, "b": 12.21, "gamma": 90.0}}}, "values": {"mean_surface_energy_J_per_m2": null, "ionisation_energy_eV": null, "electron_affinity_eV": null}, "ground_state": {"method": "r²SCAN", "program": "dft", "energy_above_hull_meV_per_atom": 0, "magnetic_order": "none"}, "notes_on_the_results": {"notes": ["More than 3.5 Å below the face, neighbouring atoms move 2.0 Å against each other as the slab relaxes, so it may no longer be a piece of this crystal. So its figures are unreliable, and none is given as a value."], "on_the_method": {"known_error": "None applies, since it gives no value."}}, "run_times": {"this_property": ["The learned potential PET-OMat, first guess at the structure, which DFT may not use (56 atoms): 12 s on 4 vCPUs (AMD EPYC).", "The learned potential PET-OMat, screening and relaxations of candidate slabs, 4 runs: from 3.5 min (at most 128 atoms, 1 face) to 8.3 min (at most 200 atoms, 3 faces) on 16 vCPUs (Intel Xeon), summing to 26 min.", "r²SCAN single point, 14 runs: from 15 s (56 atoms, 16 k-points) to 8.8 min (168 atoms, 25 k-points, cell with vacuum) on 16 vCPUs (AMD EPYC), summing to 28 min.", "r²SCAN single point, 2 runs (56 atoms, 12 k-points): 34 to 47 s each on 4 vCPUs (AMD EPYC).", "r²SCAN relaxation in a fixed cell, 5 runs (cell with vacuum): from 63 s (112 atoms, 4 k-points, 7 steps) to 5.6 min (168 atoms, 4 k-points, 14 steps) on 16 vCPUs, summing to 13 min.", "r²SCAN single point with band energies, 2 runs (168 atoms, 4 k-points, cell with vacuum): 5.1 min (bands at 12 k-points) and 5.8 min (bands at 14 k-points) on 16 vCPUs (AMD EPYC).", "r²SCAN single point with band energies (56 atoms, 2×2×2 k-mesh, bands at 1 k-point): 20 s on 4 vCPUs (AMD EPYC).", "HSE06 single point with band energies (56 atoms, 2×2×2 k-mesh, bands at 2 k-points): 34 s on 32 vCPUs (AMD EPYC).", "Together these used 21 vCPU-hours.", "These runs were for 5 cuts of its faces together."]}}